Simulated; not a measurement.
{"formula": "Sc4SbSe2S", "space_group": "P2/m", "property": "relaxed structure and formation energy", "method": {"name": "r²SCAN", "program": "dft", "known_error": "On compounds other than oxides and halides in our tests, it missed measured formation enthalpies by 0.06 eV per atom and volumes by 1.6% on average. Its competing phases and elements may have used any of our builds. Put on one zero, their energies agreed within 0.13 meV per atom in nine of ten, but about one magnetic run in fifty ended in another state."}, "notes": ["A learned potential took the relaxation's first steps, and DFT finished it. No distortion of lower symmetry was looked for, except any that an order of spins or orbitals brings, so the crystal may be unstable against one.", "The values with spin–orbit coupling rest on a further run, with no atom moved. All the others leave it out.", "The hull is built from a list of measured and predicted phases of these elements, in the same method. Most of those were relaxed by a learned potential and then loosely by DFT, which in a few left the potential's cell as it was.", "In our tests the cohesive energies of 22 transition metals missed by 0.4 eV per atom on average, and a compound carries its elements' errors in proportion.", "The states at the Fermi level are averaged over about 0.1 eV.", "A label such as Sc1 counts that element's sites, in the structure's order.", "Our list of phases has no other structure of this formula, so none was compared."], "values": {"formation_energy_eV_per_atom": -1.674, "energy_above_hull_meV_per_atom": 82, "cohesive_energy_eV_per_atom": 5.01, "band_gap_eV": 0.0, "states_at_fermi_level_per_eV_per_atom": 0.5, "unenhanced_sommerfeld_coefficient_mJ_per_K2_per_mol_of_atoms": 1.18, "density_g_per_cm3": 4.86, "volume_Å3_per_atom": 21.0, "magnetic_order": "none", "formation_energy_with_spin_orbit_eV_per_atom": -1.673, "band_gap_with_spin_orbit_eV": 0.0, "states_at_fermi_level_with_spin_orbit_per_eV_per_atom": 0.5, "dimensions_of_bonding": 3, "is_polar": false, "nearest_neighbours_Å": {"Sc–S": 2.64, "Sc–Se": 2.7, "Sc–Sb": 2.82}, "neighbours": {"Sc1": "2 S at 2.65 Å, 3 Se (1 at 2.70 and 2 at 2.87 Å), 1 Sb at 2.83 Å and 3 Sc (1 at 3.62 and 2 at 3.66 Å)", "Sc2": "1 S at 2.64 Å, 3 Se (2 at 2.70 and 1 at 2.89 Å), 2 Sb at 2.82 Å and 7 Sc at 3.66 to 3.88 Å", "Sb": "6 Sc (4 at 2.82 and 2 at 2.83 Å) [octahedron, angles 85 to 95°]", "Se1": "6 Sc (4 at 2.87 and 2 at 2.89 Å)", "Se2": "6 Sc at 2.70 Å", "S": "6 Sc (2 at 2.64 and 4 at 2.65 Å)"}, "shortest_distances_of_other_pairs_Å": {"Sb–Sb": 3.88}, "lowest_mixture_of_other_formulas": [{"formula": "Sc2SeS", "space_group": "P6_3/mmc", "share_of_atoms": 0.5, "formation_energy_eV_per_atom": -2.017, "structure_is_by_analogy": true}, {"formula": "Sc2SbSe", "space_group": "Pnma", "share_of_atoms": 0.5, "formation_energy_eV_per_atom": -1.494, "structure_is_by_analogy": true}], "energy_above_that_mixture_meV_per_atom": 82}, "structure": {"cell": {"a": 6.759, "b": 3.879, "c": 6.789, "beta": 109.29}, "sites": [["Sc", "2m", 0.2365, 0, 0.7254], ["Sc", "2n", 0.2504, 0.5, 0.2725], ["Sb", "1a", 0, 0, 0], ["Se", "1e", 0.5, 0.5, 0], ["Se", "1g", 0.5, 0, 0.5], ["S", "1f", 0, 0.5, 0.5]], "relaxed_in": "r²SCAN", "before_relaxation": {"source": "a calculated one from the Alexandria database", "space_group": "P2/m", "cell": {"a": 6.76, "b": 3.88, "c": 6.826, "beta": 109.14}, "sites": [["Sc", "2m", 0.2361, 0, 0.7244], ["Sc", "2n", 0.2511, 0.5, 0.2748], ["Sb", "1a", 0, 0, 0], ["Se", "1e", 0.5, 0.5, 0], ["Se", "1g", 0.5, 0, 0.5], ["S", "1f", 0, 0.5, 0.5]]}}, "notes_on_the_results": {"notes": ["Through its 3 Se and 2 S, Sc1 shares edges with 8 Sc, and corners with 9 Sc (Sc–S/Se–Sc 92 to 180°). Through its 3 Se and 1 S, Sc2 shares edges with 5 Sc, and corners with 10 Sc (Sc–S/Se–Sc 92 to 180°). That count leaves out Sb.", "The formation energy is relative to hcp Sc (ferromagnetic in r²SCAN, unlike the real metal; the moments lower that metal by about 40 meV per Sc atom), rhombohedral Sb, trigonal Se and orthorhombic S₈.", "No lower state came from starting with parallel spins."]}, "run_times": {"relaxation_and_ground_state": ["The learned potential PET-MAD, first guess at the structure, which DFT may not use (8 atoms): 14 s on 4 vCPUs (AMD EPYC).", "r²SCAN single point, 4 runs (8 atoms): from 12 s (54 k-points, spin-polarised) to 28 s (210 k-points, spin-polarised, light settings) on 4 vCPUs (AMD EPYC), summing to 79 s.", "r²SCAN single point (8 atoms, 540 k-points): 11 s on 16 vCPUs (AMD EPYC).", "r²SCAN relaxation (8 atoms, 240 k-points, 5 steps): 11 s on 16 vCPUs (AMD EPYC).", "r²SCAN single point with band energies (8 atoms, 250 k-points, bands at 326 k-points): 12 s on 16 vCPUs (AMD EPYC).", "r²SCAN single point with density of states (8 atoms, 120 k-points, 960-point k-mesh for the density of states): 9 s on 16 vCPUs (AMD EPYC).", "r²SCAN+SOC single point with density of states (8 atoms, 120 k-points, 960-point k-mesh for the density of states): 30 s on 16 vCPUs (AMD EPYC).", "Together these used 26 vCPU-minutes."]}}